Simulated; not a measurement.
{"formula": "AgCrSnS3", "space_group": "Cmcm", "property": "effective masses", "method": {"name": "r²SCAN without spin–orbit coupling or phonons, as the bare bands' conductivity masses, averaged over each edge's carriers at 300 K", "program": "The DFT code and BoltzTraP2 26.3.1", "known_error": "We have no test on magnets, whose masses depend strongly on the functional."}, "notes": ["A carrier's mass is the harmonic mean over directions.", "The distance to the next band is the least at one k-point, among the states within 0.1 eV of the edge.", "Spin–orbit coupling on its heavy atoms can change the masses markedly.", "The moments are held in their order, which a real crystal may have lost at 300 K. Another order, even of nearly the same energy, can halve or double a heavy mass.", "Coordinates of k are in the reciprocal axes of the conventional cell.", "The remaining notes are on the crystal's structure and ground state.", "r²SCAN can choose the wrong magnetic order, or give one to a crystal that really has none."], "caution": "Some of these results are doubtful; see the notes after them.", "values": {"electron_mass_mₑ": 1.1, "electron_masses_by_direction_mₑ": {"along a": 0.64, "along b": 1.3, "along c": 3.2}, "electron_density_of_states_mass_mₑ": 4.1, "effective_density_of_conduction_states_at_300_K_per_cm3": 2.1e+20, "conduction_bottom_at": "zone-boundary point k = (0.5, 0.5, 0)", "distance_to_the_next_conduction_band_of_its_spin_eV": 0.01, "hole_mass_mₑ": 1.0, "hole_masses_by_direction_mₑ": {"along b": 0.58, "along c": 1.3, "along a": 2.0}, "hole_density_of_states_mass_mₑ": 1.6, "effective_density_of_valence_states_at_300_K_per_cm3": 5e+19, "valence_top_at": "near k = (0.11, 1, 0)", "distance_to_the_next_valence_band_of_its_spin_eV": 0.62}, "structure": {"cell": {"a": 3.58, "b": 14.704, "c": 9.624}, "sites": [["Ag", "4c", 0, 0.3169, 0.25], ["Cr", "4a", 0, 0, 0], ["Sn", "4c", 0, 0.6626, 0.25], ["S", "4c", 0, 0.0376, 0.25], ["S", "8f", 0, 0.3903, 0.0219]], "relaxed_in": "r²SCAN", "starting_structure": "a calculated one from the Open Quantum Materials Database"}, "ground_state": {"method": "r²SCAN", "program": "dft", "energy_above_hull_meV_per_atom": 54, "magnetic_order": "antiferromagnetic"}, "notes_on_the_results": {"notes": ["HSE06 puts the conduction bottom near k = (0.43, 1, 0.11), so the electrons' masses may differ from these.", "The gap of these bands, 0.61 eV, is well under HSE06's, 1.04, but HSE06 can overstate the gaps of such compounds, so either may be the nearer.", "The remaining notes are on the crystal's structure and ground state.", "In rougher runs, whose k-points may differ, another magnetic order lies only 3.5 meV per Cr above the one that is given, and has a gap in r²SCAN that is about 0.4 eV narrower.", "Without a U, the gap in r²SCAN of a compound with moments on an open d shell can be several times too narrow."]}, "run_times": {"this_property": ["r²SCAN single point with band energies, 7 runs (12 atoms, 192 k-points, spin-polarised): from 11 s (bands at 47 k-points) to 36 s (bands at 320 k-points) on 16 vCPUs (AMD EPYC), summing to 2.6 min.", "BoltzTraP2, band interpolation and Boltzmann transport (12 atoms, 8 bands, 641 irreducible k-points): 35 s on 4 vCPUs (AMD EPYC).", "Together these used 44 vCPU-minutes."]}}